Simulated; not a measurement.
{"formula": "NaAsSe2", "space_group": "Pbca", "property": "relaxed structure and ground state", "method": {"name": "PBE", "program": "dft", "in_general": "The crystal is relaxed with density functional theory in a plane-wave PAW code, using PBE, a GGA functional, with spin. DFT starts from a learned potential's guess (PET-MAD or PET-OMat) where that lies near the starting structure, and from the starting structure too where the guess goes far. A few collinear magnetic orders are tried wherever a moment survives, and the relaxation keeps the starting symmetry unless such an order lowers it. All this is at 0 K, for perfectly ordered crystals, without zero-point energy, spin–orbit coupling, a Hubbard U or long-range dispersion forces."}, "structure": {"cell": {"a": 5.894, "b": 25.055, "c": 12.124}, "sites": [["Na", "8c", 0.2378, 0.2532, 0.1258], ["Na", "8c", 0.2403, 0.4967, 0.6262], ["As", "8c", 0.214, 0.6063, 0.8532], ["As", "8c", 0.2637, 0.1442, 0.3533], ["Se", "8c", 0.1841, 0.1275, 0.1542], ["Se", "8c", 0.2388, 0.2371, 0.3742], ["Se", "8c", 0.2067, 0.1226, 0.654], ["Se", "8c", 0.2404, 0.5134, 0.8746]], "relaxed_in": "PBE", "starting_structure": "a measured one from the Crystallography Open Database", "before_relaxation": {"space_group": "Pbca", "cell": {"a": 5.83, "b": 24.27, "c": 11.82}, "sites": [["Na", "8c", 0.199, 0.2481, 0.1247], ["Na", "8c", 0.2401, 0.5007, 0.6266], ["As", "8c", 0.2122, 0.6122, 0.8565], ["As", "8c", 0.2252, 0.1385, 0.3559], ["Se", "8c", 0.1426, 0.1219, 0.1553], ["Se", "8c", 0.2031, 0.2331, 0.3734], ["Se", "8c", 0.2068, 0.1284, 0.6553], ["Se", "8c", 0.2405, 0.5182, 0.8761]]}}, "values": {"volume_Å3_per_atom": 27.98, "density_g_per_cm3": 3.8, "formation_energy_eV_per_atom": -0.554, "band_gap_eV": 1.2, "least_direct_gap_eV": 1.23, "magnetic_order": "none"}, "measured": ["Measured at an unlisted temperature: a = 5.830 Å, b = 24.270 Å and c = 11.820 Å (Eisenmann and Schäfer, Zeitschrift für anorganische und allgemeine Chemie 456, 87, 1979; COD 1527333). The relaxed volume is 7.0% larger. In the measured cell, the relaxed fractional coordinates put every atom within 0.28 Å of its measured place."], "notes_on_the_results": {"notes": ["Relaxed NaAsSe₂: space group Pbca, 64 atoms in the primitive cell, 27.98 Å³ per atom, 3.80 g/cm³", "Neighbours: Na1 and Na2 have 6 Se at 2.97 to 3.19 Å [NaSe₆ octahedron, angles 76 to 104°]. As1 and As2 have 3 Se at 2.35 to 2.51 Å [AsSe₃ trigonal pyramid]. Se1 and Se3 have 2 As at 2.49 to 2.51 Å (101° apart) and 2 Na at 3.14 to 3.19 Å. Se2 and Se4 have 1 As at 2.35 Å and 4 Na at 2.97 to 3.06 Å.", "Formation energy: −0.554 eV per atom, from bcc Na (space group Im-3m), grey As (space group R-3m) and trigonal Se (space group P3_121).", "Magnetism: no moments survive from a start with parallel spins.", "Band gap (PBE): 1.20 eV, indirect, from a point near k = (0.33, 0, 0) to Γ. The least direct gap is 1.23 eV, at Γ. Here k is in the reciprocal axes of the conventional cell."]}, "run_times": {"this_calculation": ["The learned potential PET-MAD, first guess at the structure, which DFT may not use (64 atoms): 12 s on 4 vCPUs (Intel Xeon).", "PBE single point, 2 runs (64 atoms): 43 s (30 k-points) and 48 s (8 k-points, spin-polarised) on 16 vCPUs (AMD EPYC).", "PBE relaxation (64 atoms, 8 k-points, 8 steps): 48 s on 16 vCPUs (AMD EPYC).", "PBE single point with band energies, 3 runs (64 atoms, 8 k-points): from 1.7 min (bands at 34 k-points) to 2.3 min (bands at 31 k-points) on 16 vCPUs, summing to 5.8 min.", "Together these used 2.2 vCPU-hours."]}}